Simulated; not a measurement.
{"formula": "K2SrOsO5", "space_group": "Immm", "property": "refractive index and optical absorption", "method": {"name": "r²SCAN by independent particles, moved to HSE06's gap, without excitons, local fields, phonons or spin–orbit coupling", "program": "dft", "known_error": "We have no test on magnets, and in our tests on 54 other crystals with direct gaps over 1.2 eV, it missed the refractive index measured below the gap by 3% on average."}, "notes": ["Spin–orbit coupling, which is left out, may change the gap and this spectrum.", "The onsets share the error of HSE06's gap. In our one test on a magnet of a 4d or 5d metal HSE06's gap was about 2 eV wider than the measured one, and in 44 magnetic insulators of 3d metals it missed by 0.7 eV on average.", "The remaining notes are on the crystal's structure and ground state.", "The ground state's two gaps alone don't show whether spin–orbit coupling has inverted the bands.", "The magnetic orders were compared without spin–orbit coupling, which is strong on Os, and can change which is lowest.", "r²SCAN can choose the wrong magnetic order, or give one to a crystal that really has none."], "caution": "Some of these results are doubtful; see the notes after them.", "values": {"refractive_index_at_long_wavelengths": 2.29, "electronic_permittivity": 5.25, "refractive_index_at_589_nm": 2.92, "refractive_index_at_589_nm_by_polarisation": {"along a": 3.81, "along b": 2.5, "along c": 2.2}, "birefringence_at_long_wavelengths": 0.398, "birefringence_at_589_nm": 1.61, "abbe_number": null, "onset_of_direct_absorption_at_1_per_μm_eV": 1.55, "onset_above_band_gap_eV": 0.32, "onset_of_direct_absorption_at_10_per_μm_eV": 2.31, "direct_absorption_at_589_nm_per_μm": 0, "efficiency_of_an_ideal_solar_cell_0.5_μm_thick_by_direct_absorption_percent": 16.5}, "structure": {"cell": {"a": 3.82, "b": 5.685, "c": 12.626}, "sites": [["K", "4i", 0, 0, 0.2816], ["Sr", "2b", 0, 0.5, 0.5], ["Os", "2d", 0.5, 0, 0.5], ["O", "2c", 0.5, 0.5, 0], ["O", "8l", 0, 0.2587, 0.1054]], "relaxed_in": "r²SCAN", "starting_structure": "a calculated one from the Alexandria database"}, "ground_state": {"method": "r²SCAN", "program": "dft", "energy_above_hull_meV_per_atom": 34, "magnetic_order": "antiferromagnetic"}, "notes_on_the_results": {"notes": ["Every transition is moved up by 1.10 eV, which makes the least direct gap 1.37 eV, as in HSE06. The band gap in HSE06 is 1.23 eV, and without phonons nothing is absorbed between the two.", "The transition across r²SCAN's least direct gap is forbidden or nearly so: its Kane energy 2|p|²/m is under 0.01 eV. No transition at that point up to 3.0 eV higher has a mean Kane energy of 1 eV.", "Some polarisation reaches 1 per μm at 1.41 eV, and at 1.59 eV all of them do, a spread of 0.17 eV. By axis, it is first reached at 1.59 eV along a, 1.41 eV along b and 1.57 eV along c. In between, the strongest absorption falls back to 1.4 per μm, at 1.58 eV.", "Up to 8 eV, the mean ε₂, smoothed by 0.1 eV, has peaks of 0.40 at 1.7 eV, 10 at 2.4 eV and 5.4 at 4.3 eV.", "The mean index doesn't rise from 656 nm to 486, where it is 2.60 and 1.32, so it has no Abbe number.", "Sunlight (AM1.5G) offers 38.5 mA/cm² above the band gap of 1.23 eV, of which a film 500 nm thick on a mirror, with no reflection at its front, absorbs 19.5 by direct transitions. With only the radiative loss of a perfect absorber with that gap, a film's efficiency would be 16.5%. That is as uncertain as the absorption near the edge.", "The shift exceeds the gap that it corrects, so the strength of the absorption near the edge is uncertain. Where that absorption is strong, the index is uncertain too, even at long wavelengths. In a magnet one shift for all transitions is crude, and those within an ion's own shell, which colour many such crystals, are missing. If p, d or f levels of Os form a band edge, spin–orbit coupling mixes them, which can brighten a weak or forbidden transition, though not one that parity forbids, and can shrink the spread between polarisations.", "The order of its spins splits polarisations that the given structure makes alike, so the spread of the onsets is unsure, and the birefringence may owe something to that order.", "HSE06 can hold up moments and open a false gap in a compound of a 4d or 5d metal that is really a metal, as many ruthenates and molybdates are.", "The remaining notes are on the crystal's structure and ground state.", "Without a U, the gap in r²SCAN of a compound with moments on an open d shell can be several times too narrow."]}, "run_times": {"this_property": ["HSE06 single point with band energies (18 atoms, 3×3×3 k-mesh, bands at 6 k-points, spin-polarised): 24 s on 16 vCPUs (AMD EPYC).", "r²SCAN single point with independent-particle optics (18 atoms, 135 k-points, 152 bands, k·p interpolation between the k-points, spin-polarised): 35 s on 16 vCPUs (AMD EPYC).", "r²SCAN single point with independent-particle optics (18 atoms, 135 k-points, 1 k-point for the optics, 42 empty bands, spin-polarised): 24 s on 16 vCPUs (Intel Xeon).", "Together these used 22 vCPU-minutes."]}}